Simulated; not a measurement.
{"formula": "Sr3Mg7In4", "space_group": "C2/m", "property": "orbital make-up of the electronic states", "method": {"name": "r²SCAN, with Löwdin's projections of the states", "program": "our DFT code", "known_error": "In our tests on 61 crystals, our DFT code and VASP agreed within 0.05 eV on a centre and 1 point on a share nine times in ten, but another choice of orbitals often changes a share by 10 to 60% of itself, and typically moves a centre by 0.1 eV, or by 0.3 for an early metal's d and 0.7 for a metal's p."}, "notes": ["Our DFT code projects the states on free atoms' orbitals, made orthogonal by Löwdin's method, and our own script averages over energy, so counts and shares are approximate.", "A shell's centre is the mean energy of the middle 80% of its filled states, over all its element's atoms, and its marks are the means around their 10% and 90% points. Its count includes its share of the bonds, so a formally empty shell has one too.", "Energies are from the Fermi level, and states are counted down to −17 eV. A shell may have gaps between its marks, so its centre is a mean and needn't be a level. Weight in a distant band can pull a mark far out, and the centre too.", "Densities of states are of both spins, and are converged to about 5%, except beside narrow peaks and in dips. Those at the Fermi level are averaged over about 0.1 eV, so beside a steep edge they take in its tail.", "The rest of the states lies in shells that aren't named, such as most elements' outer s, or in no orbital, as between the atoms. Most metals' empty p shells aren't projected on, so their neighbours' counts and shares take in part of that weight.", "The empty d shell of Sr is projected on for the shares, and not for the counts.", "The d shell of Sr is wide enough to take in part of the neighbours' states, so its weight at the Fermi level can be too high.", "These states are calculated without spin–orbit coupling, which would split In 5p."], "structure": {"cell": {"a": 17.992, "b": 4.879, "c": 10.969, "beta": 125.91}, "sites": [["Sr", "2a", 0, 0, 0], ["Sr", "4i", 0.3012, 0, 0.2966], ["Mg", "2c", 0, 0, 0.5], ["Mg", "4i", 0.1539, 0, 0.4208], ["Mg", "4i", 0.3259, 0, 0.9834], ["Mg", "4i", 0.4949, 0, 0.6966], ["In", "4i", 0.1193, 0, 0.8343], ["In", "4i", 0.3409, 0, 0.7248]], "relaxed_in": "r²SCAN", "starting_structure": "a calculated one from the Alexandria database"}, "values": {"filled_shells": {"In 5s": {"electrons_per_atom": 1.7, "centre_eV": -5.5, "lower_mark_eV": -6.8, "upper_mark_eV": -2.3}, "In 5p": {"electrons_per_atom": 3.7, "centre_eV": -1.61, "lower_mark_eV": -3.6, "upper_mark_eV": -0.3}}, "states_at_the_fermi_level_per_eV_per_atom": 0.45, "mean_states_per_eV_per_atom_in_ranges_from_the_fermi_level": {"−1.5 to 0 eV": 0.54, "−0.3 to 0 eV": 0.49, "0 to 0.3 eV": 0.43, "0 to 1.5 eV": 0.36}, "shares_at_the_fermi_level_percent": {"In 5p": 46, "Sr 4d": 30, "In 5s": 2, "the rest": 22}, "states_at_the_fermi_level_per_eV_per_atom_of_its_element": {"Sr 4d": 0.64, "In 5s": 0.027, "In 5p": 0.72}}, "ground_state": {"method": "r²SCAN", "program": "our DFT code", "energy_above_hull_meV_per_atom": 7, "magnetic_order": "none"}, "notes_on_the_results": {"notes": ["Within 1.5 eV of the Fermi level the density of states, per eV and atom and averaged over about 0.1 eV, is highest (0.67) at −0.55 eV. It stays above half of that from −1.93 to +0.88 eV, which reaches beyond those 1.5 eV. Within 1.5 eV of the Fermi level it is lowest (0.29) at +1.35 eV."]}, "run_times": {"this_property": ["Our DFT code, r²SCAN single point with density of states, 2 runs (14 atoms, 8×8×8 k-mesh, 15×15×15 k-mesh for the density of states): 7.1 to 12 min each on 16 vCPUs (AMD EPYC).", "Of these, the runs added for the analysis of the shells (methods run: r²SCAN) used 1.9 vCPU-hours.", "Of these, the runs added for the analysis of the Fermi level (methods run: r²SCAN) used 3.2 vCPU-hours.", "A calculation may also rest on runs that weren't added for it."]}}